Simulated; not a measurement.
{"property": "formation energy and charge levels of a defect in a 2D semiconductor or insulator", "host": "monolayer WSe₂ (2H) under 2% biaxial tension", "formula": "WSe2", "defect": "a vacancy on a site of Se", "symbol": "v_Se", "series": ["Atoms on a site of Se, in monolayer WSe₂ under 2% biaxial tension, with what is put in changing", "v_Se in monolayer WSe₂, with the biaxial strain changing"], "method": "Plane-wave PAW DFT in our DFT code, on a free-standing monolayer that repeats only in its plane, with no symmetry and no vibrations. r²SCAN+rVV10 made 54 rough relaxations in a cell of 48 sites at one k-point, from different sites, remade bonds, random moves and net spins, and from the lowest neutral shapes among 120 relaxations in the learned potential PET-MAD and in another. r²SCAN+rVV10 relaxed the lowest few at each charge in the main cell of 108 sites at Γ, and HSE06, which has no dispersion here, relaxed the lowest few of those, and each charge's shape at the next. r²SCAN+rVV10 also tried HSE06's lowest. rev-vdW-DF2 relaxed only r²SCAN+rVV10's lowest, or failing that HSE06's. Each of these three functionals has its own lattice, which is strained and held. Forces were brought under 0.025 eV/Å. The charges from −2 to +2 were tried. The screened hybrid is a single point on HSE06's structure. It is r²SCAN with a share of exact exchange that follows the sheet's calculated screening, from 6% at short range to 100% at long range. Spin–orbit coupling is only in the values that name it, which are single points with any moment along the normal. Each listed charge's lowest state in the main cell was tested by our DFT code's search for lower electronic states. A charged cell is corrected to a lone defect by our own form of the dielectric-slab correction (after Komsa and others, Phys. Rev. X 4, 031044), with r²SCAN+rVV10's static polarisabilities and the far atoms' potentials.", "lab_check_and_known_error": "This kind missed its lab check for levels, sites and ionisation energies, and passed it for the type of doping. The levels were measured by tunnelling in Mo and W dichalcogenides on substrates, while these sheets are free, and are themselves uncertain by 0.1 to 0.35 eV. With spin–orbit shifts added, HSE06's one-electron levels missed 21 measured depths by 0.30 eV on average (14% of the gap, against a mark of 10%), mostly by being shallower, and ordered 87% of clearly different pairs rightly. Its charge transition levels missed 12 by 0.29 eV (15%), the screened hybrid's by 0.27 (14%), and both ordered only 55% rightly. HSE06 had the measured type of doping in 24 of 26 cases, and the site, shape or spin in 10 of 14, some of them measured on thicker crystals, and two hosts' ionisation energies missed by 3% on average. Before doubtful measurements were set aside those were 25 of 29, 10 of 15 and, for three hosts, 6%. No formation energy was checked against a measurement. In r²SCAN+rVV10, and mostly in Mo and W dichalcogenides, a cell about twice as large moved formation energies and levels by 0.02 eV on average (under 1% of the mean energy or gap), though a shallow carrier's can move by 0.2. In that functional VASP repeated 49 formation energies to 0.02 eV on average (0.7% of their mean size), and 99 levels to under 0.01 eV (0.3% of the gap). In 59 cases from across this kind, a search with three times the starts found an HSE06 state that was over 0.1 eV lower (4% of a typical gap) at 10 of 195 charges, by up to 0.85 eV, though at none in a Mo or W dichalcogenide.", "definitions": "A defect counts as named while its guests stay near their sites and no other atom leaves its own by most of a bond. Other defects of the same atoms, such as swaps, weren't searched in full. Charge transition levels are thermodynamic, between the lowest shapes and spins found at each charge, and include the weakly screened energy of charging a sheet in vacuum. Of the band gaps, only the screened hybrid's and G₀W₀'s have that energy too, so a level just beyond another method's edge (a negative depth) can be inside a free sheet's gap. The screened hybrid's depths can be a few tenths of an eV too large, as its gap is mostly wider than G₀W₀'s and lacks spin–orbit coupling. A substrate or a dielectric would narrow the gap, and make donors and acceptors shallower. A carrier spreads over the cell if its mean weight on the outer half of the atoms is over 60% of that on all. A charge that is only such a carrier isn't counted, and a method that doesn't hold a charge has no value for its levels. A defect that is positive at mid-gap acts as a donor, and one that is negative as an acceptor, while a neutral one may still be a deep trap. There two charges are given where a level lies within 0.1 eV, and a neutral defect's spread carrier counts as given up. The screening length is 2π times the in-plane polarisability. One-electron levels are Kohn–Sham eigenvalues above that method's valence band, aligned by the far atoms with no charge correction. They're among the ten bands on either side of the last filled one, less those that spread over the cell. Without spin or spin–orbit coupling each holds two electrons. HSE06's solid reservoirs have r²SCAN+rVV10's cells, which are scaled to its own minimum unless they hold layers, chains or molecules. In a limit that is rich in one of the host's elements, the monolayer sets the other's, and no further compound is considered. A method in which the monolayer is unstable against its elements has no such limits. Heights count from the bent sheet, and nearest atoms are in Å from the defect's middle, with z along the normal. Moments are Hirshfeld's. A small v is a vacancy.", "notes": ["At the charge +2, r²SCAN+rVV10 didn't hold a further hole at the defect.", "At the charge +1, r²SCAN+rVV10 didn't hold a further hole at the defect.", "In HSE06 the level to the charge -2 lies well inside the conduction band, and isn't listed."], "host_values": {"lattice_constants_Å": {"HSE06": [3.353], "r²SCAN+rVV10": [3.365], "rev-vdW-DF2": [3.37]}, "bonds_in_HSE06_Å": {"W–Se": [2.54]}, "band_gap_eV": {"HSE06": 1.79, "screened hybrid": 2.29, "r²SCAN+rVV10": 1.46, "rev-vdW-DF2": 1.37, "r²SCAN+rVV10 with spin–orbit coupling": 1.17}, "valence_band_from_the_vacuum_eV": {"HSE06": -5.56, "screened hybrid": -5.84, "r²SCAN+rVV10": -5.44, "rev-vdW-DF2": -5.41, "r²SCAN+rVV10 with spin–orbit coupling": -5.17}, "static_screening_length_in_r²SCAN+rVV10_Å": 45.5, "formation_energy_eV_per_formula_unit": {"HSE06": -1.91, "r²SCAN+rVV10": -1.59, "rev-vdW-DF2": -1.45}}, "formation_energy_when_neutral_eV": {"from solid Se (P3_121)": {"HSE06": 3.3, "r²SCAN+rVV10": 3.29, "rev-vdW-DF2": 3.04}, "W-rich": {"HSE06": 2.35, "r²SCAN+rVV10": 2.49, "rev-vdW-DF2": 2.32}, "Se-rich": {"HSE06": 3.3, "r²SCAN+rVV10": 3.29, "rev-vdW-DF2": 3.04}}, "charge_with_the_Fermi_level_at_mid_gap": {"HSE06": "0", "screened hybrid": "0", "r²SCAN+rVV10": "0", "rev-vdW-DF2": "0"}, "charges_stable_within_the_gap": {"HSE06": [0, -1], "screened hybrid": [0, -1]}, "charge_transition_levels": [{"transition": "(0/-1)", "from_the_vacuum_eV": {"HSE06": -3.94, "screened hybrid": -3.96, "r²SCAN+rVV10": -3.97, "rev-vdW-DF2": -3.95, "r²SCAN+rVV10 with spin–orbit coupling": -3.95}, "above_the_valence_band_eV": {"HSE06": 1.62, "screened hybrid": 1.88, "r²SCAN+rVV10": 1.47, "rev-vdW-DF2": 1.46, "r²SCAN+rVV10 with spin–orbit coupling": 1.22}, "below_the_conduction_band_eV": {"HSE06": 0.17, "screened hybrid": 0.41, "r²SCAN+rVV10": -0.02, "rev-vdW-DF2": -0.09, "r²SCAN+rVV10 with spin–orbit coupling": -0.05}}], "agreement_of_the_methods": "HSE06, r²SCAN+rVV10 and rev-vdW-DF2 agree on the sign of the formation energy from the elements, and span 0.26 eV, or 8% of the largest. HSE06, screened hybrid, r²SCAN+rVV10 and rev-vdW-DF2 agree on its charge at mid-gap. From the vacuum, the 4 functionals' (0/-1) levels span 0.03 eV, or 2% of HSE06's gap.", "states": [{"charge": 0, "method": "HSE06", "net_spin_μB": 0, "structure": "A site of Se is empty, and around it W–W is 3.13 Å, against 3.35 Å in the perfect sheet.", "one_electron_levels_in_the_gap_eV": {"HSE06": ["1.68 (×2): empty, 72% on W, 28% on Se"], "r²SCAN+rVV10 with spin–orbit coupling": ["0.96 (×2): empty", "1.12 (×2): empty"]}, "nearest_atoms": ["W -1.57 0.90 -0.11", "W 0.00 -1.81 -0.11", "W 1.57 0.90 -0.11", "Se -1.62 2.80 1.57", "Se 1.62 -2.80 1.57", "Se 1.62 2.80 1.57", "Se -3.24 0.00 1.57", "Se -1.62 -2.80 1.57", "Se 3.24 0.00 1.57", "Se 0.00 0.00 -1.84"]}, {"charge": -1, "method": "HSE06", "net_spin_μB": 1, "structure": "A site of Se is empty, and around it W–W is 3.12 (×2) and 3.31 Å, against 3.35 Å in the perfect sheet.", "largest_moments_μB": ["W 0.54", "W 0.53", "W -0.15", "W -0.09"], "one_electron_levels_in_the_gap_eV": {"HSE06": ["0.91: up, filled, 72% on W, 28% on Se", "0.03: down, filled, 70% on W, 30% on Se"], "r²SCAN+rVV10 with spin–orbit coupling": ["0.75: filled"]}, "charge_correction_eV": 0.72, "nearest_atoms": ["W 1.53 0.88 -0.09", "W 0.07 -1.87 -0.15", "W -1.59 1.00 -0.15", "Se 1.60 2.80 1.57", "Se -1.59 -2.81 1.55", "Se 3.22 -0.02 1.58", "Se -3.22 0.03 1.55", "Se -1.63 2.84 1.58", "Se 1.65 -2.83 1.58", "Se -0.02 -0.01 -1.84"]}], "run_times": ["r²SCAN+rVV10 single point in our DFT code (48 atoms): 22 s on 4 vCPUs (AMD EPYC).", "r²SCAN+rVV10 rough relaxations of the search, up to eight in turn, in our DFT code, 15 runs (47 atoms): 21 to 1,650 s each on 4 vCPUs (AMD EPYC, Intel Xeon).", "relaxations with a learned potential, and not DFT (47 atoms): 9 s on one shared H100.", "relaxations with the learned potential PET-MAD, and not DFT (47 atoms): 53 s on 16 vCPUs (Intel Xeon).", "r²SCAN+rVV10 single point in our DFT code, 5 runs (107 to 108 atoms): 34 to 123 s each on 16 vCPUs (AMD EPYC, Intel Xeon).", "r²SCAN+rVV10 relaxation in our DFT code, 6 runs (107 atoms): 64 to 267 s each on 16 vCPUs (AMD EPYC, AMD EPYC 9R45, Intel Xeon, Intel Xeon 6975P-C).", "HSE06 single point in our DFT code (108 atoms): 14 s on one H200.", "HSE06 relaxation in our DFT code, 2 runs (107 atoms): 153 to 630 s each on 16 vCPUs (AMD EPYC).", "HSE06 relaxation in our DFT code, 3 runs (107 atoms): 20 to 22 s each on one H100.", "HSE06 search for a lower electronic state in our DFT code, 3 runs (107 atoms): 48 to 97 s each on one H100.", "r²SCAN+rVV10 search for a lower electronic state in our DFT code, 4 runs (107 atoms): 296 to 616 s each on 16 vCPUs (AMD EPYC, Intel Xeon, Intel Xeon 6975P-C).", "screened hybrid single point in our DFT code (108 atoms): 32 s on one H200.", "screened hybrid single point with a search for a lower electronic state in our DFT code, 3 runs (107 atoms): 50 to 124 s each on one H100.", "rev-vdW-DF2 single point in our DFT code (108 atoms): 33 s on 16 vCPUs (AMD EPYC).", "rev-vdW-DF2 relaxation with a search for a lower electronic state in our DFT code, 3 runs (107 atoms): 65 to 397 s each on 16 vCPUs (AMD EPYC).", "r²SCAN+rVV10 spin–orbit single point in our DFT code (108 atoms): 16 s on one H200.", "r²SCAN+rVV10 spin–orbit single point with a search for a lower electronic state in our DFT code, 3 runs (107 atoms): 20 to 55 s each on one H100."]}